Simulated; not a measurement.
{"material": "amorphous Ta₆₄Zr₂₆Al₁₀ oxide", "family": "optical oxide films and glasses", "design": {"base": "Ta", "second": "Al", "second_percent": 10, "third": "Zr", "third_percent": 26, "fourth": null, "fourth_percent": 0}, "nominal_atomic_percent": {"Al": 3.06, "O": 69.42, "Ta": 19.57, "Zr": 7.95}, "method": "One cell of this glass, which learned potentials quenched from the melt and DFT then relaxed. One cell's values scatter about the glass's. Springs kept the hot anions from pairing. So fast a quench leaves more disorder than a real glass has, and the composition may really crystallise or unmix. VASP then calculated the cells in r²SCAN+rVV10 at one k-point, without spin. A learned potential proposes how the ions follow a strain or a field, and directions in which it slides are pinned. That can leave one cell's modulus a fifth too high. The moduli are Voigt's averages, an upper bound. Neighbours are counted within 1.32 times the cation's usual distance to its three nearest anions, and their means are over the cations. The mean bond length averages each kind of bond's median. The formation energy is from the elements' crystals and molecules, with no correction. The electrons' responses are plain r²SCAN's. The spectrum is of independent electrons on a finer mesh, with the empty bands raised by HSE06's shift. Tauc's line is fitted where α is 30,000 to 200,000 per cm, and no gap is given where it ends well below the cells' lowest transitions. The index is at 633 nm, from ε∞ in a finite field, with that spectrum's dispersion.", "check_against_measurements": {"summary": "Against measurements on dense films and bulk glasses of oxides and oxynitrides, this method's mean error, and its root-mean-square error in a change, were: density 1% low and 5% (45 cases); Young's modulus 18% low and 21% (29 cases); index 1% high and 3% (34 cases); dielectric constant κ 3% low and 37% (76 cases); Tauc gap 13% low and 23% (31 cases, and 1 with no value). Over amorphous materials of all sorts, they were 1% high and 2% for 50 bond lengths, and 1% high and 13% for 53 coordination numbers. No formation energy or thermal conductivity was compared.", "properties": {"density": {"bar": "met", "least_change_taken_as_resolved": "12%"}, "Young's modulus": {"bar": "missed, with an error in a change of 21% (23% among films), against a bar of 11% and 64% for predicting no change", "least_change_taken_as_resolved": "26%"}, "refractive index": {"bar": "missed, with an error in a change of 4.1% among films, against a bar of 3.5% and 19% for predicting no change", "least_change_taken_as_resolved": "7%"}, "dielectric constant κ": {"bar": "missed, with an error in a change of 37% (45% among films), against a bar of 15% and 90% for predicting no change", "least_change_taken_as_resolved": "57%"}, "Tauc gap": {"bar": "missed, with an error in a change of 23%, against a bar of 9% and 39% for predicting no change", "least_change_taken_as_resolved": "26%"}, "mean bond length": {"bar": "missed, with an error in a change of 2.7% among films, against a bar of 2% and 22% for predicting no change", "least_change_taken_as_resolved": "4%"}, "mean coordination number": {"bar": "missed, with an error in a change of 13% (15% among films), against a bar of 10% and 69% for predicting no change", "least_change_taken_as_resolved": "17%"}}}, "atoms_in_the_cell": {"Al": 3, "O": 68, "Ta": 19, "Zr": 8}, "density_g_per_cm3": 6.857, "youngs_modulus_gpa": 84.137, "mean_coordination": 5.6, "mean_bond_length_angstrom": 2.004, "formation_energy_ev_per_atom": -3.185, "static_dielectric_constant": 18.832, "refractive_index": 2.108, "tauc_gap_ev": 4.82, "bulk_modulus_gpa": 75.92, "shear_modulus_gpa": 31.984, "electronic_dielectric_constant": 4.272, "hse06_gap_between_levels_at_gamma_ev": 4.775, "failures": [], "structure_from_the_learned_potential": {"cubic_cell_side_angstrom": 11.045, "positions_angstrom": {"Al": [[3.418, 5.974, 3.176], [8.678, 10.664, 2.099], [4.459, 3.577, 1.35]], "O": [[1.931, 9.37, 6.804], [0.15, 7.013, 2.458], [1.672, 0.492, 0.437], [2.381, 9.865, 9.291], [7.865, 9.569, 0.966], [4.911, 1.144, 6.623], [5.863, 6.818, 6.424], [7.241, 7.311, 4.255], [3.356, 2.194, 8.94], [4.633, 6.886, 3.924], [9.638, 10.627, 6.079], [5.734, 7.463, 0.981], [3.179, 9.376, 1.675], [1.049, 9.835, 2.948], [8.628, 6.622, 1.627], [4.27, 8.277, 9.722], [4.498, 1.052, 3.131], [5.933, 9.348, 3.167], [0.939, 4.367, 8.279], [10.706, 9.749, 8.762], [3.396, 6.906, 7.533], [1.381, 3.655, 10.717], [8.979, 7.82, 7.075], [0.042, 8.409, 5.136], [8.274, 6.706, 9.558], [3.677, 9.715, 4.457], [8.946, 4.0, 5.764], [7.644, 0.912, 7.343], [4.713, 9.287, 6.893], [6.676, 4.583, 7.679], [6.17, 4.47, 4.803], [2.136, 5.487, 4.338], [9.463, 6.615, 4.536], [7.775, 1.104, 2.168], [6.051, 3.104, 1.999], [3.65, 2.277, 0.582], [10.269, 0.107, 1.546], [0.687, 8.779, 0.344], [1.304, 2.097, 2.7], [7.286, 4.01, 10.675], [2.03, 7.779, 3.907], [7.705, 1.399, 10.616], [11.023, 4.717, 3.388], [0.933, 3.288, 5.702], [7.021, 9.624, 5.842], [2.954, 6.781, 1.607], [5.426, 6.054, 9.351], [9.366, 4.321, 8.487], [0.107, 5.724, 6.167], [4.593, 4.958, 0.382], [9.378, 3.436, 1.274], [5.73, 10.633, 8.865], [2.024, 1.169, 6.932], [3.556, 2.725, 5.043], [10.782, 5.478, 0.31], [2.509, 6.275, 10.136], [3.899, 4.17, 7.189], [8.747, 9.42, 3.336], [8.22, 4.626, 3.117], [6.96, 1.746, 4.833], [3.7, 4.186, 2.838], [0.743, 1.001, 9.23], [0.956, 0.139, 4.937], [10.272, 2.001, 7.044], [10.967, 6.964, 9.129], [5.41, 10.741, 0.748], [8.161, 9.413, 9.362], [9.834, 1.305, 3.953]], "Ta": [[0.898, 5.469, 9.839], [7.77, 4.945, 9.161], [10.703, 4.042, 6.904], [9.88, 5.23, 1.931], [1.854, 9.49, 4.899], [3.466, 2.27, 7.017], [0.91, 10.329, 10.218], [5.001, 5.651, 7.562], [2.231, 2.071, 10.457], [9.394, 8.112, 8.799], [6.2, 10.872, 7.099], [4.375, 6.718, 10.958], [7.851, 5.29, 4.732], [1.607, 8.233, 1.905], [0.401, 6.555, 4.45], [7.711, 2.597, 1.039], [0.254, 0.623, 3.041], [3.428, 8.672, 8.085], [4.599, 10.413, 2.363]], "Zr": [[6.954, 10.622, 10.461], [8.962, 8.72, 5.197], [8.763, 1.515, 5.691], [5.442, 2.654, 4.057], [1.923, 3.493, 4.029], [0.244, 0.234, 7.23], [5.411, 8.27, 4.994], [7.312, 7.987, 2.17]]}}, "structure_relaxed_by_dft": {"cubic_cell_side_angstrom": 10.892, "positions_angstrom": {"Al": [[3.399, 5.943, 3.191], [8.649, 10.485, 1.941], [4.451, 3.549, 1.369]], "O": [[1.782, 9.317, 6.584], [0.191, 6.705, 2.462], [1.686, 0.466, 0.643], [1.903, 9.832, 9.024], [7.772, 9.441, 0.816], [4.821, 1.553, 6.391], [6.166, 6.535, 6.222], [7.215, 7.282, 4.156], [3.089, 2.28, 8.718], [4.69, 6.759, 3.924], [9.858, 10.335, 5.955], [5.575, 7.509, 0.934], [3.035, 9.238, 1.715], [0.749, 9.522, 2.834], [8.514, 6.522, 1.589], [4.112, 8.42, 9.588], [4.399, 0.977, 3.092], [5.905, 9.235, 3.169], [0.847, 4.275, 8.322], [10.152, 9.672, 8.964], [3.587, 7.124, 7.176], [1.585, 3.747, 10.708], [8.858, 7.643, 6.941], [0.095, 8.257, 5.024], [8.039, 6.457, 9.435], [3.698, 9.48, 4.431], [8.835, 4.158, 5.826], [7.87, 0.739, 7.285], [4.718, 9.502, 6.864], [6.438, 4.353, 7.728], [6.079, 4.183, 4.878], [2.175, 5.402, 4.382], [9.367, 6.458, 4.465], [7.696, 0.999, 2.325], [5.95, 3.003, 2.161], [3.793, 2.21, 0.491], [10.173, 10.848, 1.075], [0.69, 8.505, 0.244], [1.229, 2.362, 2.316], [7.116, 3.865, 10.682], [2.078, 7.649, 3.823], [7.675, 1.284, 10.614], [10.848, 4.509, 3.583], [1.331, 3.253, 5.926], [7.009, 9.529, 5.728], [2.94, 6.649, 1.58], [5.233, 6.162, 9.141], [9.238, 4.016, 8.448], [0.182, 5.621, 6.212], [4.617, 4.94, 0.376], [9.27, 3.29, 1.456], [5.612, 0.248, 8.6], [2.016, 0.908, 6.834], [3.473, 2.715, 4.831], [10.519, 5.261, 0.377], [2.422, 6.354, 9.95], [3.698, 4.302, 7.071], [8.718, 9.258, 3.185], [8.002, 4.611, 3.179], [6.882, 1.262, 5.016], [3.507, 4.191, 2.707], [0.571, 1.086, 9.326], [1.619, 0.408, 4.184], [10.276, 1.906, 6.772], [10.652, 6.87, 9.06], [5.256, 10.563, 0.682], [7.526, 9.066, 9.016], [9.937, 1.04, 3.633]], "Ta": [[0.799, 5.458, 9.798], [7.643, 4.67, 9.112], [10.54, 3.912, 6.882], [9.684, 5.123, 2.098], [1.827, 9.445, 4.667], [3.086, 2.452, 6.768], [0.53, 10.279, 10.378], [4.948, 5.636, 7.383], [2.246, 2.101, 10.377], [9.021, 7.968, 8.701], [6.171, 0.16, 6.798], [4.254, 6.668, 10.775], [7.597, 5.312, 4.832], [1.531, 8.0, 1.847], [0.462, 6.414, 4.512], [7.595, 2.493, 1.187], [0.527, 0.661, 2.574], [3.332, 8.828, 7.967], [4.526, 10.204, 2.33]], "Zr": [[6.682, 10.509, 10.157], [8.876, 8.507, 5.038], [8.883, 1.142, 5.512], [5.397, 2.377, 4.235], [1.846, 3.465, 3.883], [0.382, 0.052, 7.451], [5.405, 8.201, 5.016], [7.214, 7.918, 2.056]]}}, "run_times": ["melt and quench on the learned potential PET-MAD-S 1.6 (with VASP's single points, to correct its pressure), 6 runs (98 to 102 atoms): 7,141 to 7,590 s each on 4 vCPUs (AMD EPYC).", "r²SCAN+rVV10 relaxation in VASP, 6 runs (98 to 102 atoms): 334 to 824 s each on 16 vCPUs (AMD EPYC, Intel Xeon).", "r²SCAN response to a field in VASP, 4 runs (98 atoms): 1,769 to 2,023 s each on 16 vCPUs (AMD EPYC).", "r²SCAN+rVV10 force constants in VASP, 4 runs (98 atoms): 444 to 860 s each on 16 vCPUs (AMD EPYC, Intel Xeon).", "r²SCAN+rVV10 elastic constants in VASP, 6 runs (98 to 102 atoms): 707 to 1,344 s each on 16 vCPUs (AMD EPYC, Intel Xeon).", "HSE06 levels in VASP, 4 runs (98 atoms): 200 to 258 s each on 16 vCPUs (AMD EPYC, Intel Xeon).", "r²SCAN optical spectrum in VASP, 4 runs (98 atoms): 554 to 793 s each on 16 vCPUs (AMD EPYC)."]}